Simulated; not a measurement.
{"formula": "RbMgAlF6", "space_group": "Imma", "property": "spin–orbit splittings at the band edges", "method": {"name": "r²SCAN with spin–orbit coupling", "program": "dft", "known_error": "In our tests on 11 semiconductors with no atom heavier than tellurium, r²SCAN's split-off energies were typically 5% under the measured ones (in Carrier and Wei, arXiv:cond-mat/0403409), while its gaps are usually too narrow, and its spin splittings have had only one test against measurement (Sakano et al., arXiv:1205.3005)."}, "notes": ["The bands, and so the gap, were made self-consistent with spin–orbit coupling, with no atom moved.", "The crystal has an inversion, which with time reversal keeps every level twofold, so no band's spins are split.", "Coordinates of k are in the reciprocal axes of the conventional cell.", "The remaining notes are on the crystal's structure and ground state.", "The gap of a halide in r²SCAN is typically 25 to 35% too narrow, by our tests."], "structure": {"cell": {"a": 6.997, "b": 7.112, "c": 9.945}, "sites": [["Rb", "4e", 0, 0.25, 0.6277], ["Mg", "4a", 0, 0, 0], ["Al", "4c", 0.25, 0.25, 0.25], ["F", "4e", 0, 0.25, 0.302], ["F", "4e", 0, 0.25, 0.9192], ["F", "16j", 0.2061, 0.0709, 0.1276]], "relaxed_in": "r²SCAN", "starting_structure": "a calculated one from the Materials Project"}, "values": {"r²SCAN_gap_without_the_coupling_eV": 7.58, "r²SCAN_gap_with_the_coupling_eV": 7.58, "valence_top_at": "near k = (0, 0.61, 0)", "conduction_bottom_at": "Γ", "valence_spin_splitting_meV": 0, "valence_spin_splitting_coefficient_α_eV_Å": 0, "conduction_spin_splitting_meV": 0, "conduction_spin_splitting_coefficient_α_eV_Å": 0}, "ground_state": {"method": "r²SCAN", "program": "dft", "energy_above_hull_meV_per_atom": 0, "magnetic_order": "none"}, "notes_on_the_results": {"notes": ["Without the coupling, neither edge is a threefold level that lies clear of the other bands, so no split-off energy is given."]}, "run_times": {"this_property": ["r²SCAN+SOC single point with band energies (18 atoms, 48 k-points, with a search for the band edges over many further k-points): 15 s on 16 vCPUs (AMD EPYC)."]}}